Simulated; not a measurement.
{"formula": "KMnF3", "space_group": "Imma", "property": "orbital make-up of the electronic states", "method": {"name": "r²SCAN+U (U = 1.7 eV on Mn), with Löwdin's projections of the states", "program": "our DFT code", "known_error": "In our tests on eleven compounds of Cr to Ni, VASP's U, which acts on other orbitals than our DFT code's, gave the d states 1 to 9 points more of the valence edge, in one made the lowest empty state another band's, and moved the d states' centre up by up to 0.4 eV and the anion's p down by up to 0.6 in the five where those were compared, while another choice of orbitals often changes a share by 10 to 60% of itself."}, "notes": ["Our DFT code projects the states on free atoms' orbitals, made orthogonal by Löwdin's method, and our own script averages over energy, so counts and shares are approximate.", "A shell's centre is the mean energy of the middle 80% of its filled states, over all its element's atoms, and its marks are the means around their 10% and 90% points. Its count includes its share of the bonds, so a formally empty shell has one too.", "What a shell has below the lowest energy that is counted, as in the 2s bands of N, O and F, is left out, so its count can be short.", "Energies are from the valence-band top, and states are counted down to −12 eV, or −17 for K 3p. A shell may have gaps between its marks, so its centre is a mean and needn't be a level. Weight in a distant band can pull a mark far out, and the centre too.", "The U lowers the filled states of the shell that it acts on and raises the empty ones, so these figures depend on its size.", "The shares of the highest filled and the lowest empty state are means over any states that are degenerate with them. Those within 0.3 eV can differ, since a flatter band nearby can outweigh that state.", "The remaining notes are on the crystal's structure and ground state.", "In our tests on five chlorides and bromides, the gap in r²SCAN with a U was up to 1.5 eV too narrow. We have tested no fluoride, whose gap may be several eV too narrow.", "r²SCAN+U can choose the wrong magnetic order, or give one to a crystal that really has none."], "caution": "Some of these results are doubtful; see the notes after them.", "values": {"filled_shells": {"K 3p": {"electrons_per_atom": 6.0, "centre_eV": -12.4, "lower_mark_eV": -12.5, "upper_mark_eV": -12.4}, "Mn 3d": {"electrons_per_atom": 5.2, "centre_eV": -1.56, "lower_mark_eV": -5.0, "upper_mark_eV": -0.1}, "F 2p": {"electrons_per_atom": 5.8, "centre_eV": -4.12, "lower_mark_eV": -5.4, "upper_mark_eV": -2.8}}, "shares_within_0.3_eV_of_the_valence_band_top_percent": {"Mn 3d": 74, "F 2p": 23, "the rest": 3}, "shares_within_0.3_eV_of_the_conduction_band_bottom_percent": {"F 2p": 2, "the rest": 98}, "shares_of_the_highest_filled_state_percent": {"Mn 3d": 72, "F 2p": 26, "the rest": 2}, "shares_of_the_lowest_empty_state_percent": {"the rest": 100}}, "structure": {"cell": {"a": 5.907, "b": 8.34, "c": 5.954}, "sites": [["K", "4e", 0, 0.25, 0.4973], ["Mn", "4a", 0, 0, 0], ["F", "4e", 0, 0.25, 0.9506], ["F", "8g", 0.25, 0.0259, 0.25]], "relaxed_in": "r²SCAN+U (U = 1.7 eV on Mn)", "starting_structure": "a calculated one from the Materials Project"}, "ground_state": {"method": "r²SCAN+U", "program": "our DFT code", "energy_above_hull_meV_per_atom": 0, "magnetic_order": "antiferromagnetic"}, "notes_on_the_results": {"notes": ["The highest energy at which K 3p holds most of the states is −12.29 eV, and the next band begins 6.00 eV above that.", "The rest of the states lies in shells that aren't named, such as most elements' outer s, or in no orbital, as between the atoms. At the conduction-band bottom it is so large that the named shells are a poor description. Most metals' empty p shells aren't projected on, so their neighbours' counts and shares take in part of that weight."]}, "run_times": {"this_property": ["Our DFT code, r²SCAN+U single point with density of states (10 atoms, 5×5×5 k-mesh, 12×12×12 k-mesh for the density of states, spin-polarised): 24 s on 16 vCPUs (AMD EPYC)."]}}